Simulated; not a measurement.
{"formula": "LaPd2F11", "space_group": "I4/mcm", "property": "electric field gradients and quadrupole couplings", "method": {"name": "r²SCAN", "program": "dft", "known_error": "In our tests on 74 crystals, 83 quadrupole couplings of various elements lay typically 10% from the measured ones, and within 25% four times in five, though small ones can be far off."}, "notes": ["The gradients are for atoms at rest. Vzz is the tensor's principal value of largest size. A coupling is the size of eQVzz/h, for the isotope's tabulated quadrupole moment Q (Stone, IAEA, INDC(NDS)-0833, 2021). A site's number counts its element's sites in the structure's order.", "The remaining notes are on the crystal's structure and ground state.", "In our tests on compounds of Rh, Ir, Pd, Pt or Au with oxygen or a halogen, the gap in r²SCAN was typically 30 to 50% narrower than HSE06's, which may itself be too wide."], "values": {"sites": {"La": {"Vzz_1e21_V_per_m2": 6.77, "asymmetry": 0.0, "Vzz_axis": "along c", "isotope": "139La", "quadrupole_coupling_size_MHz": 33.7, "highest_NQR_line_MHz": 7.22}, "Pd": {"Vzz_1e21_V_per_m2": null}, "F1": {"Vzz_1e21_V_per_m2": 25.7, "asymmetry": 0.02}, "F2": {"Vzz_1e21_V_per_m2": 33.5, "asymmetry": 0.01}, "F3": {"Vzz_1e21_V_per_m2": 22.1, "asymmetry": 0.06}}}, "structure": {"cell": {"a": 8.854, "c": 10.562}, "sites": [["La", "4a", 0, 0, 0.25], ["Pd", "8h", 0.1615, 0.6615, 0], ["F", "4d", 0, 0.5, 0], ["F", "8h", 0.3082, 0.8082, 0], ["F", "32m", 0.0589, 0.2257, 0.3708]], "relaxed_in": "r²SCAN", "starting_structure": "a calculated one from the Alexandria database"}, "ground_state": {"method": "r²SCAN", "program": "dft", "energy_above_hull_meV_per_atom": 29, "magnetic_order": "none"}, "notes_on_the_results": {"notes": ["In 10²¹ V/m², Vzz comes out as −0.61 (asymmetry 0.34) at Pd. That isn't given as a value, since it's what is left of large parts that cancel, on which our codes have disagreed."]}, "run_times": {"this_property": ["r²SCAN single point with electric field gradients (28 atoms, 5×5×5 k-mesh): 7 s on 16 vCPUs (AMD EPYC)."]}}